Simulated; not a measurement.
{"defect": "interstitial H", "place": "2.3 Å into the amorphous SiO₂ from interface 1, 4H-SiC(11-20) under nitrided SiO₂", "stack": "nitrided SiO₂ on 4H-SiC(11-20)", "series": ["interstitial H in a stack of nitrided SiO₂ on 4H-SiC(11-20), by its depth at interface 1, 4H-SiC(11-20) under nitrided SiO₂"], "model": "The clean cell has 251 atoms and is 10.7 × 10.1 Å in the plane. It repeats 15 Å of 4H-SiC and 12 Å of amorphous SiO₂, with no vacuum. In the plane the 4H-SiC has r²SCAN's lattice constant (a = 3.078 Å). The film is one small, fully bonded network of about 2.3 g/cm³, which stands in for the glass. Each face has seven Si–O and one C–Si bonds to the film, with six threefold N atoms in place of C. The cell is one of 48 networks that were annealed by switching bonds under a model of springs, with four H atoms on chosen sorts of site. The learned potential PET-MAD relaxed the lowest, and r²SCAN chose among eight for a low energy, a clean gap, a small field in the channel and a usual density. The cell was aged until 47 anneals and pushes with PET-MAD proposed nothing that r²SCAN put 0.01 eV lower. r²SCAN then relaxed its atoms and its period. A real interface has many local structures, and this is only one.", "method": "Plane-wave PAW DFT in our DFT code, with waves that fade out about a cutoff of 510 eV and end at 561, the one k-point (¼, ¼, ¼) and 0.01 eV of Gaussian smearing. The meta-GGA r²SCAN and the screened hybrid HSE06 each relaxed all the atoms, at a fixed lattice. The learned potential PET-MAD, which knows no charge, relaxed 74 starts near this site and proposed 24 forms. Rough neutral single points, and then the relaxed states' orbitals, suggested which charges could be stable with the Fermi level between about -1.6 and 4.7 eV on HSE06's scale below. No charge past ±4 was tried, nor past ±2 in a cell that differs from the clean one only by an O atom or an added H. r²SCAN relaxed the likeliest forms, and some that were built by rule, with the charge +1, 0 or −1. In each charge that it held, it also relaxed any new form among the lowest two that another learned potential found from those forms and 32 or more distortions. That search had two rounds, whose starts and forms are counted together, repeats included. The second had more and other distortions, and handed up to twice as many forms to r²SCAN. HSE06 relaxed the lowest of them and further starts, with the charge +1, 0 or −1. Each charge's lowest state was then solved again, in every functional, with a free spin and a search for lower electronic states. A charge counts only if it stays at the defect. Its periodic images are removed by this study's own solution of Komsa and Pasquarello's model, with a Gaussian charge and a fitted dipole between layers of calculated permittivity, lined up at the far atoms. As a check, HSE06 relaxed each state again in a cell of twice the area, without that search. A layer's band edges are calculated apart, in the same functional on a k-mesh, and lined up by the potential at its inner atoms. They are the bulk material's, and lack a thin layer's confinement, though a monolayer's are those of the lone sheet. A crystal's have r²SCAN's shift from spin–orbit coupling, which nothing else has, and a glass's lie in the tails of its bands. No energy has vibrations or temperature.", "known_errors": "Against 10 measured levels of dangling bonds at Si and SiC under SiO₂, HSE06 was 0.58 eV off on average (28% of the gap). That failed our check, as it did no better between like cases than predicting no change. On Si its +1/0 levels were on average 0.31 eV too low (28%), and its 0/−1 levels 0.13 eV too high (12%). On the hollow site, which was tried afterwards, its +1/0 level was 0.43 eV too low (13%), and its 0/−1 level 0.92 eV too high (28%). Against 46 measured levels of main-group defects in bulk crystals, placed in the middle of such stacks' channels, HSE06 gave a value for 43, and was 0.13 eV off on average (7% of the gap). That missed our marks, but beat predicting no change between like cases. Against 24 measured levels of transition metals placed likewise, HSE06 was 0.18 eV off on average (13% of the gap). That passed our check. Against 9 measured levels in insulators, which are less surely assigned, HSE06 gave a value for 7, and was 0.54 eV off on average (8% of the insulator's calculated gap), mostly too low. That missed our marks, but beat predicting no change between like cases. Against 36 measured valence offsets at insulators, HSE06 was 0.73 eV off on average (36% of their size), mostly too low. That missed our marks, but beat predicting no change between like cases. HSE06's isotropic hyperfine couplings were a median of 22% from 9 measured ones. That missed our marks, but beat predicting no change between like cases. A 4×4 k-mesh moved r²SCAN's formation energies of seven defects by up to 0.03 eV (about 1%) in a stack on Si that is 12 Å wide, and a Si vacancy's by 0.18 eV (about 5%) in one of 11 Å. The search for forms had one round unless the method says two, and it can miss a lower one, above all in a glass. After one round, a harder search put some charge over 0.1 eV lower in r²SCAN in 18 of 70 random defects, by 0.55 eV on average (19% of those formation energies) and up to 1.3. After two, a third round did so in 8 of 50 others, by 0.47 eV on average (23% of those formation energies) and up to 1.0. A state with fewer than two unpaired electrons had our DFT code's light search for lower electronic states, and its standard one lowered none of 180 such states. In 139 defects, VASP's r²SCAN levels on the same structures differed by 0.02 eV on average (0.8% of the first layer's HSE06 gap).", "notes": ["The defect may have further levels in its own layer's wider gap, since a charge whose orbital lies in the bands of 4H-SiC can't be kept on it here.", "In charge +1 it lies 0.0 Å into the amorphous SiO₂ from interface 1, 4H-SiC(11-20) under nitrided SiO₂.", "In charge −1 it lies 3.7 Å into the amorphous SiO₂ from interface 1, 4H-SiC(11-20) under nitrided SiO₂.", "At a level outside the gap of 4H-SiC, one of the two charges would in time give its carrier to those bands. It stays at the defect here, since this thin cell's gap is wider or its own atoms hold it."], "conventions": "Edges, levels and orbitals count from each functional's own valence edge of 4H-SiC, where that layer comes nearest to the defect. A formation energy has the Fermi level there, and exchanges atoms with H₂ molecules. Atoms keep their numbers in the clean stack. The near atoms' places count from the defect's centre, with z across the layers. Each is at its periodic image nearest that, so a bond may cross the cell's edge. An IAO charge is an atom's charge in our DFT code's intrinsic atomic orbitals. A distortion includes any shift of whole layers against each other, which so small a cell can exaggerate.", "band_edges_eV": {"HSE06": {"4H-SiC": {"valence": 0.0, "conduction": 3.13}, "amorphous SiO₂": {"conduction": 4.93}}, "HISS": {"4H-SiC": {"valence": 0.0, "conduction": 3.67}, "amorphous SiO₂": {"valence": -2.93, "conduction": 5.61}}, "TASK": {"4H-SiC": {"valence": 0.0, "conduction": 2.96}, "amorphous SiO₂": {"valence": -2.38, "conduction": 6.12}}, "r²SCAN": {"4H-SiC": {"valence": 0.0, "conduction": 2.6}, "amorphous SiO₂": {"valence": -2.13, "conduction": 4.23}}, "G₀W₀ from HSE06, in the bulk crystal, on HSE06's scale, with no like correction to the defect's levels": {"known_error": "G₀W₀'s edges aren't shown to be better than the hybrids'. It has no vertex terms or vibrations, its gap of Si is 1.41 eV, or 26% over the 1.12 measured at room temperature, and a start from r²SCAN made seven crystals' gaps 6 to 15% narrower.", "4H-SiC": {"valence": -0.68, "conduction": 3.01}}}, "lowest held charges as the Fermi level rises through the gap of 4H-SiC": {"HSE06": ["+1", "−1"], "HISS": ["+1", "−1"], "TASK": ["+1", "−1"], "r²SCAN": ["+1", "−1"]}, "charge_transition_levels": [{"charges": "+1/0", "against 4H-SiC": {"over the conduction edge": ["HSE06", "HISS", "TASK", "r²SCAN"]}, "in_HSE06": {"both_charges_can_be_the_lowest": false, "mass_weighted_distortion_angstrom_root_u": 3.1, "note": "The two charges differ in their bonds, so the distortion and any relaxation energy include that rebonding, which may have a barrier.", "from the edges of 4H-SiC, eV": {"under_conduction": -0.84}, "from the edges of amorphous SiO₂, eV": {"over_valence": 6.52, "under_conduction": 0.95}, "eV in a cell of twice the area": 3.97}}, {"charges": "+1/−1", "eV": {"HSE06": 2.75, "HISS": 3.14, "TASK": 2.37}, "against 4H-SiC": {"in the gap": ["HSE06", "HISS", "TASK", "r²SCAN"]}, "in_HSE06": {"both_charges_can_be_the_lowest": true, "mass_weighted_distortion_angstrom_root_u": 6.2, "note": "The two charges differ in their bonds, so the distortion and any relaxation energy include that rebonding, which may have a barrier.", "from the edges of 4H-SiC, eV": {"over_valence": 2.75, "under_conduction": 0.39}, "from the edges of amorphous SiO₂, eV": {"over_valence": 5.29, "under_conduction": 2.18}, "eV in a cell of twice the area": 2.76}}, {"charges": "0/−1", "against 4H-SiC": {"in the gap": ["HSE06", "HISS", "TASK", "r²SCAN"]}, "in_HSE06": {"both_charges_can_be_the_lowest": false, "mass_weighted_distortion_angstrom_root_u": 5.9, "note": "The two charges differ in their bonds, so the distortion and any relaxation energy include that rebonding, which may have a barrier.", "from the edges of 4H-SiC, eV": {"under_conduction": 1.61}, "from the edges of amorphous SiO₂, eV": {"over_valence": 4.07, "under_conduction": 3.41}, "at the fixed atoms of charge −1": {"vertical_level_eV": -0.19, "relaxation_energy_eV": 1.71}, "eV in a cell of twice the area": 1.54}}], "charge_states": [{"charge": "+1", "formation_energy_eV": {"HSE06": -1.4, "HISS": -1.72, "r²SCAN": -0.93}, "in_HSE06": {"net_spin_moment_mu_B": 0, "atoms": [{"atom": "H252", "bonds_angstrom": {"N152": 1.024}, "iao_charge": 0.33}], "new_bonds_angstrom": {"N152–H252": 1.02}, "largest_move_of_a_host_atom_angstrom": {"within 5 Å": 0.1, "beyond": 0.03}, "included_correction_for_periodic_images_eV": 0.09, "near_atoms_angstrom": {"O200": [-0.35, 0.28], "O246": [1.59, 0.17, -1.74], "O194": [1.49, -1.87, -0.08], "O224": [-0.33, 2.38, 0.13], "O212": [-0.16, 1.08, 2.32], "H252": [-1.2, 0.55, -2.29], "Si167": [0.46, 2.34, 1.54], "O238": [0.55, -1.45, 2.41], "Si174": [1.94, -1.44, -1.56], "Si169": [-2.33, -1.87, -0.24], "O243": [-1.59, -1.67], "Si185": [1.81, -1.91, 1.51], "O234": [2.0, 2.22, 1.05], "N152": [-0.75, 0.24, -3.15], "Si187": [0.37, -0.08, 3.3], "Si159": [0.99, 0.91, -3.07], "O220": [-1.65, -2.93, 0.75]}}, "change of HSE06's formation energy in a cell of twice the area, eV": 0.0, "higher_forms_without_the_electronic_search": {"r²SCAN": [{"eV_higher": 0.89, "net_spin_moment_mu_B": 0, "new_bonds_angstrom": {"O246–H252": 0.98}}, {"eV_higher": 1.07, "net_spin_moment_mu_B": 0, "new_bonds_angstrom": {"O212–H252": 1.0}}, {"eV_higher": 1.12, "net_spin_moment_mu_B": 0, "new_bonds_angstrom": {"O200–H252": 0.99}}, {"eV_higher": 1.15, "net_spin_moment_mu_B": 0, "new_bonds_angstrom": {"O224–H252": 0.98}}]}}, {"charge": "0", "in_HSE06": {"net_spin_moment_mu_B": 1, "atoms": [{"atom": "H252", "bonds_angstrom": {}, "iao_charge": 0.0}], "largest_move_of_a_host_atom_angstrom": {"within 5 Å": 0.08, "beyond": 0.06}, "hirshfeld_spins": {"H252": 0.71}, "hyperfine_couplings_MHz": [{"atom": "H252", "isotope": "H-1", "isotropic": 1473.9, "principal_values": [1470.5, 1473.8, 1477.3]}, {"atom": "O200", "isotope": "O-17", "isotropic": -33.5, "principal_values": [-41.3, -29.7, -29.5]}, {"atom": "O246", "isotope": "O-17", "isotropic": -18.1, "principal_values": [-26.3, -14.1, -14.0]}, {"atom": "O224", "isotope": "O-17", "isotropic": -19.1, "principal_values": [-25.4, -16.0, -15.9]}], "localised_orbitals": [{"eV": -0.81, "spin": "up", "filling": 1.0, "share_on_the_near_atoms": 0.35, "largest_shares": {"H252": 0.25}}], "included_correction_for_periodic_images_eV": 0.0, "near_atoms_angstrom": {"H252": [0.0, 0.0, 0.0], "O200": [-2.29, -0.38, 0.3], "O246": [1.64, 0.16, -1.79], "O224": [-0.32, 2.43, 0.13], "O194": [1.55, -1.91, -0.1], "O212": [-0.17, 1.13, 2.35], "O238": [0.56, -1.41, 2.38], "Si167": [0.45, 2.37, 1.54], "Si174": [1.96, -1.45, -1.6], "Si169": [-2.34, -1.88, -0.28], "Si185": [1.83, -1.9, 1.49], "O243": [-1.59, -1.98, -1.69], "O234": [1.99, 1.07], "Si187": [0.37, -0.06, 3.28], "N152": [-0.71, 0.19, -3.24], "Si159": [0.9, 0.86, -3.08], "O220": [-1.67, -2.93, 0.74]}}, "change of HSE06's formation energy in a cell of twice the area, eV": 0.0, "higher_forms_without_the_electronic_search": {"r²SCAN": [{"eV_higher": 0.19, "net_spin_moment_mu_B": 1}, {"eV_higher": 0.36, "net_spin_moment_mu_B": 1, "new_bonds_angstrom": {"O246–H252": 0.97}}]}}, {"charge": "−1", "formation_energy_eV": {"HSE06": 4.1, "HISS": 4.56, "r²SCAN": 3.57}, "in_HSE06": {"net_spin_moment_mu_B": 0, "atoms": [{"atom": "H252", "bonds_angstrom": {"Si188": 1.536}, "iao_charge": -0.31}], "new_bonds_angstrom": {"Si188–H252": 1.54}, "largest_move_of_a_host_atom_angstrom": {"within 5 Å": 0.56, "beyond": 0.09}, "localised_orbitals": [{"eV": 0.25, "spin": "both", "filling": 1.0, "share_on_the_near_atoms": 0.94, "largest_shares": {"H252": 0.45, "O228": 0.15, "O195": 0.12, "O224": 0.09}}], "included_correction_for_periodic_images_eV": 0.13, "near_atoms_angstrom": {"O200": [-2.26, -0.28, 0.21], "O246": [1.6, 0.16, -1.77], "O194": [1.5, -1.88, -0.09], "O212": [-0.16, 1.05], "O224": [-0.33, 2.48, 0.07], "Si167": [0.44, 2.34, 1.46], "O238": [0.59, -1.46, 2.42], "Si174": [-1.45, -1.59], "Si169": [-2.32, -1.81, -0.25], "O243": [-1.58, -1.98, -1.67], "Si185": [1.84, -1.92, 1.48], "O234": [2.0, 2.18], "Si187": [0.39, -0.07, 3.24], "Si159": [0.88, 0.87, -3.06], "N152": [-0.72, 0.18, -3.24], "O220": [-1.66, -2.76, 0.85], "Si188": [-1.78, 3.24, -0.09], "H252": [-2.04, 3.36, 1.42]}}, "change of HSE06's formation energy in a cell of twice the area, eV": 0.02, "higher_forms_without_the_electronic_search": {"r²SCAN": [{"eV_higher": 0.14, "net_spin_moment_mu_B": 0, "new_bonds_angstrom": {"Si187–H252": 1.51}}, {"eV_higher": 0.21, "net_spin_moment_mu_B": 0, "new_bonds_angstrom": {"Si151–H252": 1.53}}, {"eV_higher": 0.27, "net_spin_moment_mu_B": 0, "new_bonds_angstrom": {"Si169–H252": 1.44, "Si171–O251": 1.78}, "broken_bonds_angstrom": {"Si169–O251": 3.13}}, {"eV_higher": 0.44, "net_spin_moment_mu_B": 0}, {"eV_higher": 0.55, "net_spin_moment_mu_B": 0, "new_bonds_angstrom": {"Si171–H252": 1.53}}]}}], "agreement_of_the_functionals": {"formation_energies_of_one_sign": "3 of 3"}, "run_times": ["r²SCAN relaxation in our DFT code, 13 runs (251 to 252 atoms): 35 to 328 s each on 16 vCPUs (AMD EPYC, Intel Xeon).", "search of the defect's forms with the learned potential PET-MAD, 2 runs (252 atoms): 584 to 668 s each on 16 vCPUs (AMD EPYC).", "r²SCAN single point with a search for lower states in our DFT code (251 atoms): 76 s on 16 vCPUs (AMD EPYC).", "r²SCAN rough single points on the proposed forms in our DFT code, 3 runs (252 atoms): 89 to 109 s each on 16 vCPUs (Intel Xeon, Intel Xeon 6975P-C).", "r²SCAN relaxation in our DFT code, 15 runs (252 atoms): 10 to 28 s each on one H100.", "relaxations with a learned potential, and not DFT, 6 runs (252 atoms): 8 to 17 s each on one shared H100.", "r²SCAN single point with a search for lower states in our DFT code, 5 runs (252 atoms): 13 to 22 s each on one H100.", "HSE06 relaxation in our DFT code (251 atoms): 246 s on 16 vCPUs (AMD EPYC).", "HSE06 single point with a search for lower states in our DFT code (251 atoms): 25 s on one H200.", "HSE06 relaxation in our DFT code, 6 runs (252 to 503 atoms): 13 to 47 s each on one H100.", "HSE06 single point with a search for lower states in our DFT code, 4 runs (252 atoms): 27 to 40 s each on one H100.", "HISS single point with a search for lower states in our DFT code, 3 runs (252 atoms): 41 to 46 s each on one H100.", "HISS single point with a search for lower states in our DFT code (251 atoms): 45 s on one H200.", "TASK single point with a search for lower states in our DFT code, 3 runs (252 atoms): 11 to 12 s each on one H100.", "TASK single point with a search for lower states in our DFT code (251 atoms): 71 s on 16 vCPUs (AMD EPYC).", "HSE06 relaxation in our DFT code (502 atoms): 31 s on one H200."]}